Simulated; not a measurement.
{"formula": "CaTm2S4", "space_group": "Pnma", "property": "infrared spectrum", "method": {"name": "r²SCAN, from the harmonic vibrations at Γ and the Born charges", "program": "our DFT code", "known_error": "In our tests of r²SCAN on 200 measured infrared and Raman lines of 41 crystals, half of the frequencies were within 1.6% and nine in ten within 7%, soft ones worst, but no intensity was compared with a measurement; none of those tests used our PAW files with 4f in the core."}, "notes": ["By symmetry, the optical modes are 14Ag + 7B1g + 14B2g + 7B3g, seen in Raman spectra alone; 13B1u + 6B2u + 13B3u, seen in infrared spectra alone; and 7Au, seen in neither.", "Only a few kinds of bond are examined in naming a mode's motion, so it may also stretch others.", "The lines are at their harmonic, transverse frequencies. Stability away from Γ wasn't calculated. Intensities are areas, averaged over directions and for a mole of the formula as it's written. A relative one has the largest as 100, and is null where symmetry forbids the line. Brackets give the direction of the field that is absorbed. Only the main shares of the kinetic energy are given.", "The remaining notes are on the crystal's structure and ground state.", "Tm is calculated as trivalent, with its 4f electrons held in the core, so their moment and levels are left out. Its PAW file is pslibrary's, regenerated with an added f projector that was set by agreement with VASP.", "Tm's empty 4f level may really lie below the conduction band, and narrow the gap.", "The gap in r²SCAN is typically 20 to 30% too narrow, by our tests."], "structure": {"cell": {"a": 12.822, "b": 3.846, "c": 12.989}, "sites": [["Ca", "4c", 0.1308, 0.25, 0.0833], ["Tm", "4c", 0.3528, 0.25, 0.2977], ["Tm", "4c", 0.393, 0.25, 0.9172], ["S", "4c", 0.0308, 0.25, 0.8815], ["S", "4c", 0.242, 0.25, 0.4737], ["S", "4c", 0.2827, 0.25, 0.7384], ["S", "4c", 0.4662, 0.25, 0.118]], "relaxed_in": "r²SCAN", "starting_structure": "a calculated one from the Materials Project"}, "values": {"infrared_active_lines": 32, "strongest_line_cm-1": 200, "its_intensity_km_per_mol": 942, "total_intensity_km_per_mol": 3366, "highest_polar_longitudinal_frequency_cm-1": 343, "lines": [{"frequency_cm-1": 39, "symmetry": "Au", "relative_intensity": null, "raman_active": false, "kinetic_energy": "Tm 76%, S 21%"}, {"frequency_cm-1": 53, "symmetry": "Ag", "relative_intensity": null, "raman_active": true, "kinetic_energy": "Tm 77%, S 17%"}, {"frequency_cm-1": 54, "symmetry": "B1g", "relative_intensity": null, "raman_active": true, "kinetic_energy": "Tm 84%, S 16%"}, {"frequency_cm-1": 57, "symmetry": "B1u (∥ c)", "relative_intensity": 0, "raman_active": false, "kinetic_energy": "Tm 79%, S 16%"}, {"frequency_cm-1": 58, "symmetry": "B3g", "relative_intensity": null, "raman_active": true, "kinetic_energy": "Tm 86%"}, {"frequency_cm-1": 64, "symmetry": "B3u (∥ a)", "relative_intensity": 0, "raman_active": false, "kinetic_energy": "Tm 84%"}, {"frequency_cm-1": 64, "symmetry": "Au", "relative_intensity": null, "raman_active": false, "kinetic_energy": "Tm 87%"}, {"frequency_cm-1": 65, "symmetry": "B2g", "relative_intensity": null, "raman_active": true, "kinetic_energy": "Tm 86%"}, {"frequency_cm-1": 65, "symmetry": "Ag", "relative_intensity": null, "raman_active": true, "kinetic_energy": "Tm 81%, S 16%"}, {"frequency_cm-1": 67, "symmetry": "Ag", "relative_intensity": null, "raman_active": true, "kinetic_energy": "Tm 80%"}, {"frequency_cm-1": 68, "symmetry": "B2u (∥ b)", "relative_intensity": 0, "raman_active": false, "kinetic_energy": "Tm 88%"}, {"frequency_cm-1": 75, "symmetry": "B3g", "relative_intensity": null, "raman_active": true, "kinetic_energy": "Tm 88%"}, {"frequency_cm-1": 76, "symmetry": "B1g", "relative_intensity": null, "raman_active": true, "kinetic_energy": "Tm 88%"}, {"frequency_cm-1": 77, "symmetry": "B3u (∥ a)", "relative_intensity": 0, "raman_active": false, "kinetic_energy": "Tm 76%"}, {"frequency_cm-1": 82, "symmetry": "B1u (∥ c)", "relative_intensity": 0, "raman_active": false, "kinetic_energy": "Tm 64%, S 26%"}, {"frequency_cm-1": 85, "symmetry": "B2g", "relative_intensity": null, "raman_active": true, "kinetic_energy": "Tm 84%"}, {"frequency_cm-1": 96, "symmetry": "B2g", "relative_intensity": null, "raman_active": true, "kinetic_energy": "Tm 83%, S 16%"}, {"frequency_cm-1": 109, "symmetry": "B3u (∥ a)", "relative_intensity": 0, "raman_active": false, "kinetic_energy": "Tm 58%, S 23%, Ca 19%"}, {"frequency_cm-1": 112, "symmetry": "B1u (∥ c)", "relative_intensity": 0, "raman_active": false, "kinetic_energy": "Tm 92%"}, {"frequency_cm-1": 117, "symmetry": "B2g", "relative_intensity": null, "raman_active": true, "kinetic_energy": "Tm 78%"}, {"frequency_cm-1": 124, "symmetry": "Au", "relative_intensity": null, "raman_active": false, "kinetic_energy": "Ca 80%"}, {"frequency_cm-1": 125, "symmetry": "B2u (∥ b)", "relative_intensity": 1, "raman_active": false, "kinetic_energy": "Ca 69%, Tm 21%"}, {"frequency_cm-1": 131, "symmetry": "Ag", "relative_intensity": null, "raman_active": true, "kinetic_energy": "Tm 78%"}, {"frequency_cm-1": 132, "symmetry": "B3g", "relative_intensity": null, "raman_active": true, "kinetic_energy": "Ca 87%"}, {"frequency_cm-1": 133, "symmetry": "B1g", "relative_intensity": null, "raman_active": true, "kinetic_energy": "Ca 86%"}, {"frequency_cm-1": 135, "symmetry": "B1u (∥ c)", "relative_intensity": 0, "raman_active": false, "kinetic_energy": "Ca 41%, S 31%, Tm 27%"}, {"frequency_cm-1": 136, "symmetry": "B3u (∥ a)", "relative_intensity": 0, "raman_active": false, "kinetic_energy": "Tm 42%, S 33%, Ca 25%"}, {"frequency_cm-1": 158, "symmetry": "Ag", "relative_intensity": null, "raman_active": true, "kinetic_energy": "Ca 61%, S 29%"}, {"frequency_cm-1": 169, "symmetry": "B1u (∥ c)", "relative_intensity": 57, "raman_active": false, "kinetic_energy": "S 60%, Ca 32%"}, {"frequency_cm-1": 171, "symmetry": "B2g", "relative_intensity": null, "raman_active": true, "kinetic_energy": "Ca 65%, S 23%"}, {"frequency_cm-1": 177, "symmetry": "B3u (∥ a)", "relative_intensity": 8, "raman_active": false, "kinetic_energy": "S 63%, Ca 34%"}, {"frequency_cm-1": 180, "symmetry": "B2g", "relative_intensity": null, "raman_active": true, "kinetic_energy": "Ca 51%, S 48%"}, {"frequency_cm-1": 181, "symmetry": "Ag", "relative_intensity": null, "raman_active": true, "kinetic_energy": "S 66%, Ca 30%"}, {"frequency_cm-1": 191, "symmetry": "Au", "relative_intensity": null, "raman_active": false, "kinetic_energy": "S 85%", "motion": "stretches Tm–S"}, {"frequency_cm-1": 191, "symmetry": "B3u (∥ a)", "relative_intensity": 26, "raman_active": false, "kinetic_energy": "Ca 59%, S 29%"}, {"frequency_cm-1": 192, "symmetry": "B1u (∥ c)", "relative_intensity": 6, "raman_active": false, "kinetic_energy": "Ca 76%"}, {"frequency_cm-1": 194, "symmetry": "B2g", "relative_intensity": null, "raman_active": true, "kinetic_energy": "S 46%, Ca 45%"}, {"frequency_cm-1": 194, "symmetry": "B1u (∥ c)", "relative_intensity": 11, "raman_active": false, "kinetic_energy": "S 80%", "motion": "stretches Tm–S"}, {"frequency_cm-1": 194, "symmetry": "B1g", "relative_intensity": null, "raman_active": true, "kinetic_energy": "S 86%", "motion": "stretches Tm–S"}, {"frequency_cm-1": 198, "symmetry": "B3g", "relative_intensity": null, "raman_active": true, "kinetic_energy": "S 86%", "motion": "stretches Tm–S"}, {"frequency_cm-1": 200, "symmetry": "B2u (∥ b)", "relative_intensity": 100, "raman_active": false, "kinetic_energy": "S 76%", "motion": "stretches Tm–S"}, {"frequency_cm-1": 202, "symmetry": "Ag", "relative_intensity": null, "raman_active": true, "kinetic_energy": "S 45%, Ca 29%, Tm 26%"}, {"frequency_cm-1": 204, "symmetry": "B3u (∥ a)", "relative_intensity": 66, "raman_active": false, "kinetic_energy": "S 61%, Tm 25%", "motion": "stretches Tm–S"}, {"frequency_cm-1": 206, "symmetry": "Au", "relative_intensity": null, "raman_active": false, "kinetic_energy": "S 86%", "motion": "stretches Tm–S"}, {"frequency_cm-1": 209, "symmetry": "B2u (∥ b)", "relative_intensity": 0, "raman_active": false, "kinetic_energy": "S 92%", "motion": "stretches Tm–S"}, {"frequency_cm-1": 210, "symmetry": "B2g", "relative_intensity": null, "raman_active": true, "kinetic_energy": "S 86%", "motion": "stretches Tm–S"}, {"frequency_cm-1": 211, "symmetry": "Ag", "relative_intensity": null, "raman_active": true, "kinetic_energy": "S 50%, Ca 40%"}, {"frequency_cm-1": 215, "symmetry": "B3g", "relative_intensity": null, "raman_active": true, "kinetic_energy": "S 91%", "motion": "stretches Tm–S"}, {"frequency_cm-1": 215, "symmetry": "Ag", "relative_intensity": null, "raman_active": true, "kinetic_energy": "S 91%", "motion": "stretches Tm–S"}, {"frequency_cm-1": 215, "symmetry": "B1g", "relative_intensity": null, "raman_active": true, "kinetic_energy": "S 94%", "motion": "stretches Tm–S"}, {"frequency_cm-1": 221, "symmetry": "B1u (∥ c)", "relative_intensity": 19, "raman_active": false, "kinetic_energy": "S 88%", "motion": "stretches Tm–S"}, {"frequency_cm-1": 228, "symmetry": "B3u (∥ a)", "relative_intensity": 3, "raman_active": false, "kinetic_energy": "S 92%", "motion": "stretches Tm–S"}, {"frequency_cm-1": 234, "symmetry": "B3g", "relative_intensity": null, "raman_active": true, "kinetic_energy": "S 99%", "motion": "stretches Tm–S"}, {"frequency_cm-1": 235, "symmetry": "B2g", "relative_intensity": null, "raman_active": true, "kinetic_energy": "S 96%", "motion": "stretches Tm–S"}, {"frequency_cm-1": 235, "symmetry": "Ag", "relative_intensity": null, "raman_active": true, "kinetic_energy": "S 89%", "motion": "stretches Tm–S"}, {"frequency_cm-1": 235, "symmetry": "B1u (∥ c)", "relative_intensity": 0, "raman_active": false, "kinetic_energy": "S 94%", "motion": "stretches Tm–S"}, {"frequency_cm-1": 236, "symmetry": "B2u (∥ b)", "relative_intensity": 24, "raman_active": false, "kinetic_energy": "S 89%", "motion": "stretches Tm–S"}, {"frequency_cm-1": 236, "symmetry": "B1g", "relative_intensity": null, "raman_active": true, "kinetic_energy": "S 99%", "motion": "stretches Tm–S"}, {"frequency_cm-1": 239, "symmetry": "B3u (∥ a)", "relative_intensity": 6, "raman_active": false, "kinetic_energy": "S 87%", "motion": "stretches Tm–S"}, {"frequency_cm-1": 239, "symmetry": "Au", "relative_intensity": null, "raman_active": false, "kinetic_energy": "S 97%", "motion": "stretches Tm–S"}, {"frequency_cm-1": 240, "symmetry": "B2u (∥ b)", "relative_intensity": 9, "raman_active": false, "kinetic_energy": "S 96%", "motion": "stretches Tm–S"}, {"frequency_cm-1": 244, "symmetry": "Au", "relative_intensity": null, "raman_active": false, "kinetic_energy": "S 88%", "motion": "stretches Tm–S"}, {"frequency_cm-1": 246, "symmetry": "B1g", "relative_intensity": null, "raman_active": true, "kinetic_energy": "S 89%", "motion": "stretches Tm–S"}, {"frequency_cm-1": 247, "symmetry": "B3g", "relative_intensity": null, "raman_active": true, "kinetic_energy": "S 91%", "motion": "stretches Tm–S"}, {"frequency_cm-1": 247, "symmetry": "B3u (∥ a)", "relative_intensity": 2, "raman_active": false, "kinetic_energy": "S 93%", "motion": "stretches Tm–S"}, {"frequency_cm-1": 253, "symmetry": "B2g", "relative_intensity": null, "raman_active": true, "kinetic_energy": "S 93%", "motion": "stretches Tm–S"}, {"frequency_cm-1": 261, "symmetry": "Ag", "relative_intensity": null, "raman_active": true, "kinetic_energy": "S 85%", "motion": "stretches Tm–S"}, {"frequency_cm-1": 267, "symmetry": "B2g", "relative_intensity": null, "raman_active": true, "kinetic_energy": "S 95%", "motion": "stretches Tm–S"}, {"frequency_cm-1": 268, "symmetry": "Ag", "relative_intensity": null, "raman_active": true, "kinetic_energy": "S 94%", "motion": "stretches Tm–S"}, {"frequency_cm-1": 270, "symmetry": "B1u (∥ c)", "relative_intensity": 8, "raman_active": false, "kinetic_energy": "S 86%", "motion": "stretches Tm–S"}, {"frequency_cm-1": 287, "symmetry": "B1u (∥ c)", "relative_intensity": 0, "raman_active": false, "kinetic_energy": "S 95%", "motion": "stretches Tm–S"}, {"frequency_cm-1": 299, "symmetry": "B3u (∥ a)", "relative_intensity": 4, "raman_active": false, "kinetic_energy": "S 87%", "motion": "stretches Tm–S"}, {"frequency_cm-1": 300, "symmetry": "B3u (∥ a)", "relative_intensity": 0, "raman_active": false, "kinetic_energy": "S 90%", "motion": "stretches Tm–S"}, {"frequency_cm-1": 301, "symmetry": "B1u (∥ c)", "relative_intensity": 0, "raman_active": false, "kinetic_energy": "S 96%", "motion": "stretches Tm–S"}, {"frequency_cm-1": 309, "symmetry": "B2g", "relative_intensity": null, "raman_active": true, "kinetic_energy": "S 88%", "motion": "stretches Tm–S"}, {"frequency_cm-1": 312, "symmetry": "Ag", "relative_intensity": null, "raman_active": true, "kinetic_energy": "S 98%", "motion": "stretches Tm–S"}, {"frequency_cm-1": 317, "symmetry": "B2g", "relative_intensity": null, "raman_active": true, "kinetic_energy": "S 81%", "motion": "stretches Tm–S"}, {"frequency_cm-1": 317, "symmetry": "B3u (∥ a)", "relative_intensity": 4, "raman_active": false, "kinetic_energy": "S 91%", "motion": "stretches Tm–S"}, {"frequency_cm-1": 320, "symmetry": "Ag", "relative_intensity": null, "raman_active": true, "kinetic_energy": "S 96%", "motion": "stretches Tm–S"}, {"frequency_cm-1": 325, "symmetry": "B2g", "relative_intensity": null, "raman_active": true, "kinetic_energy": "S 94%", "motion": "stretches Tm–S"}, {"frequency_cm-1": 332, "symmetry": "B1u (∥ c)", "relative_intensity": 0, "raman_active": false, "kinetic_energy": "S 81%", "motion": "stretches Tm–S"}]}, "ground_state": {"method": "r²SCAN", "program": "our DFT code", "energy_above_hull_meV_per_atom": 0, "magnetic_order_without_4f_moments": "none"}, "notes_on_the_results": {"notes": ["The Born charges, as means over directions and each element's atoms, are 2.68 for Ca, 3.69 for Tm and −2.51 for S. A line's dipole needn't follow from the mean Born charges, since their principal values run from 2.73 to 4.23 for Tm and from −3.02 to −1.80 for S."]}, "run_times": {"this_property": ["Our DFT code, r²SCAN DFPT Γ-point phonons, permittivity and Born charges with their ground state (28 atoms, 32 k-points, 192-point k-mesh for the field's response in a reduced basis): 26 min on 16 vCPUs (Intel Xeon)."]}}